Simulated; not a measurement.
{"formula": "FeAs2O6", "space_group": "C2/m", "property": "magnetocrystalline anisotropy and orbital moments", "method": {"name": "r²SCAN with spin–orbit coupling, by second variation with a local stand-in for r²SCAN's exchange–correlation kernel in the spins' response", "program": "dft", "known_error": "On insulators with first-row d³ or high-spin d⁵ ions in our tests, it missed the measured anisotropy by up to 0.35 meV per magnetic atom."}, "notes": ["The finest k-mesh has 2,048 points, with 108 empty bands and a smearing of 0.1 eV.", "In the calculated order, spins are opposed in all of the Fe–Fe pairs at 4.60 Å and in none at 4.79 Å. The real crystal's pattern can be another.", "The remaining notes are on the crystal's structure and ground state.", "In our tests on oxides, the gap in r²SCAN with a U missed measured ones by 0.5 eV on average, and was about as often too wide as too narrow.", "r²SCAN+U can choose the wrong magnetic order, or give one to a crystal that really has none.", "With a U, an order of the d orbitals can distort a crystal far more than it really does."], "caution": "Some of these results are doubtful; see the notes after them.", "values": {"anisotropy_constant_MJ_per_m3": null}, "structure": {"cell": {"a": 4.809, "b": 8.278, "c": 4.603, "beta": 90.14}, "sites": [["Fe", "2a", 0, 0, 0], ["As", "4h", 0, 0.3331, 0.5], ["O", "4i", 0.3658, 0, 0.2795], ["O", "8j", 0.1831, 0.1822, 0.7195]], "relaxed_in": "r²SCAN+U (U = 2.5 eV on Fe)", "starting_structure": "a calculated one, made by putting other elements into a structure from the Materials Project or the Crystallography Open Database and relaxing it with the learned potential PET-OMat"}, "ground_state": {"method": "r²SCAN+U", "program": "dft", "energy_above_hull_meV_per_atom": 0, "magnetic_order": "antiferromagnetic"}, "notes_on_the_results": {"notes": ["None of the figures below is given as a value, since r²SCAN loses the gap that the crystal has in its ground state.", "Spin–orbit coupling is added to the collinear state by second variation. In r²SCAN the spin moments within atomic spheres are Fe ±3.54 μB. This calculation leaves out the U, so its moments and gap differ from the ground state's.", "The easiest direction comes out as c. Spins along b cost 1.03 meV per magnetic atom more, and along a, the hardest, 1.03. The barrier between the first two is K = 1.80 MJ/m³, to within about 0.16 from the k-points and their smearing.", "Orbital moments within atomic spheres, in second variation, with the spins along c and then along b, and positive where parallel to the atom's spin: Fe 0.120 and 0.050 μB.", "The remaining notes are on the crystal's structure and ground state.", "The crystal's structure is within 0.1 Å of space group P-31m.", "The crystal's relaxation began in space group P-31m with 9 atoms in the primitive cell, and didn't keep that symmetry.", "Learned potentials relaxed some other structures of this formula and put them higher, and DFT didn't calculate them, so one may still be lower."]}, "run_times": {"this_property": ["r²SCAN single point with force-theorem magnetic anisotropy, 3 runs (18 atoms, spin-polarised): from 41 s (75 k-points) to 3.4 min (256 k-points, 2,048-point k-mesh for the non-self-consistent bands) on 16 vCPUs (AMD EPYC), summing to 5.0 min.", "pymatgen, Ewald sums of magnetic dipoles: 2 s on 4 vCPUs (AMD EPYC).", "Together these used 81 vCPU-minutes."]}}